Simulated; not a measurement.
{"formula": "Hf2CrB6", "space_group": "P6/mmm", "property": "magnetic moments under pressure", "method": {"name": "r²SCAN, from cells of slightly less and more volume with the shape and atoms relaxed, at 0 K", "program": "dft", "known_error": "In our tests of r²SCAN on three strongly magnetic metals, the net moment's fall with pressure was within 12% of the measured one in two of them, but three times too small in YFe₂, and in 29 crystals whose d ln m/d ln V was 1 or more, another meta-GGA found no magnetic order in half, and typically differed by a factor of two in the rest."}, "notes": ["The values leave out spin–orbit coupling.", "The remaining notes are on the crystal's structure and ground state.", "r²SCAN puts the magnetic metals Cr, Fe and Co too low in energy beside many of their compounds, so one that has been made can seem unstable, most of all where that element is among its competing phases.", "r²SCAN can give a metal moments that are too large, or that the real one lacks, and can choose the wrong order."], "values": {"log_moment_slope_with_log_volume": 1.39, "hydrostatic_bulk_modulus_GPa": 238}, "structure": {"cell": {"a": 5.343, "c": 3.394}, "sites": [["Hf", "2c", "1/3", "2/3", 0], ["Cr", "1a", 0, 0, 0], ["B", "6k", 0.329, 0, 0.5]], "relaxed_in": "r²SCAN", "starting_structure": "a guess, made by putting other elements into a known structure and scaling its cell"}, "ground_state": {"method": "r²SCAN", "program": "dft", "energy_above_hull_meV_per_atom": 57, "magnetic_order": "ferromagnetic"}, "notes_on_the_results": {"notes": ["With 2% less and more volume (steps of 0.02 in ln V), and the shape and atoms relaxed, in the same magnetic order, the pressure changes by +4.93 and −4.58 GPa, which is a bulk modulus of 238 GPa. Each 1% of volume changes a by 0.29% and c by 0.41%.", "The integral of the spin density's size, which is 0.33 μB per atom, changes by −2.82% when squeezed and by +2.73% when stretched, so d ln m/d ln V is 1.39. The net moment changes by −0.039 and +0.031 μB per formula unit."]}, "run_times": {"this_property": ["r²SCAN relaxation in a fixed cell, 5 runs (9 atoms, 1,215 k-points, spin-polarised): from 6 s (1 step) to 20 s (3 steps) on 16 vCPUs, summing to 56 s."]}}